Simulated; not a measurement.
{"formula": "GaN", "space_group": "P6_3mc", "property": "point defect", "of": {"defect": "interstitial Ag"}, "method": {"name": "r²SCAN supercell at one k-point, searched from several starting structures in PBEsol, corrected for its size, and set against HSE06's band edges, with the energies of the states that are stable or nearly so from a larger supercell of 140 atoms", "program": "VASP 6.6.1, with our DFT code for the band edges and the permittivity, and pydefect 0.10.1 for the correction", "known_error": "Twenty-nine levels of Ti to Cu, nearly all in tetrahedral semiconductors, were 0.2 eV from measured ones on average, but both in gaps of over 3.5 eV were 0.8 too high; formation energies were 0.5 eV off for Schottky and Frenkel pairs, nearly all in halides, and a like calculation of neutral oxygen vacancies was 0.8 eV off; those tests had no larger supercell and no 4d or 5d guest."}, "notes": ["Charges from +3 to −1 were calculated, in a supercell of 72 atoms whose images lie 9.5 Å apart. There, at one mean-value k-point, away from Γ, VASP relaxed 16 defect structures with PBEsol, and then, with r²SCAN, the best at each charge that the defect held. A relaxation stops, often at its first step in the second functional, once it is predicted to gain under 4 meV more in the first or 8 meV in the second, and that gain is counted. One that runs out of steps may have up to 50 meV left. The size correction (after Kumagai and Oba) uses a static permittivity of 9.6 to 10.6 by axis.", "Where Ag has a partly filled d or f shell, its levels are less sure, since r²SCAN misplaces such a shell.", "The remaining notes are on the crystal's structure and ground state.", "The gap in r²SCAN is typically 20 to 30% too narrow, by our tests."], "caution": "Some of these results are doubtful; see the notes after them.", "structure": {"cell": {"a": 3.183, "c": 5.183}, "sites": [["Ga", "2b", "1/3", "2/3", 0], ["N", "2b", "1/3", "2/3", 0.3768]], "relaxed_in": "r²SCAN", "starting_structure": "a calculated one from the Materials Project"}, "values": {"host_band_gap_eV": 3.2, "stable_charges": [1, 0], "further_charges_may_be_stable": true, "transition_levels": [{"charges": "+1/0", "above_valence_band_eV": 3.17, "below_conduction_band_eV": 0.03, "kind": "shallow donor"}], "formation_energy_with_fermi_level_at_valence_band_top_eV": {"+1": 5.2, "0": 8.37}, "formation_energy_with_fermi_level_in_mid_gap_eV": 6.8, "growth_for_these_energies": {"favours_the_defect": "most", "chemical_potentials_from_elements_at_0_K_eV": {"Ag": 0.0}, "in_equilibrium_with": ["elemental Ag"]}}, "ground_state": {"method": "r²SCAN", "program": "our DFT code", "energy_above_hull_meV_per_atom": 0, "magnetic_order": "none"}, "notes_on_the_results": {"notes": ["Aligned by the mean electrostatic potential, HSE06's valence-band top lies 0.56 eV below r²SCAN's, and its conduction-band bottom 0.30 eV above r²SCAN's, whose gap is 2.34 eV with the supercell's settings. Unless it is said below, a deep level stays put while those edges move, so its depth changes by that edge's shift.", "With r²SCAN, VASP also relaxed the states that are stable or nearly so in a larger supercell, of 140 atoms whose images lie 12.2 Å apart, and corrected them likewise. That changed their energies by −0.03 eV at +2 and +0.13 eV at +1. The results include those changes, while the structures, the relaxation that follows a capture and any other state's energy are the first cell's. Counting from the valence-band top, the first cell alone gave (+2/+1) at 0.26 eV; (+1/0) shallow, about 0.027 eV from the conduction-band bottom by a hydrogen-like model. Not all of that is settled. A still larger cell might move (+2/+1) and the formation energy by up to as much again, either way.", "The level (+1/0) is shallow: no deeper state of its electron was found by a search that began in PBEsol, and a hydrogen-like model with a calculated band mass of 0.19 free-electron masses binds it by roughly 0.027 eV.", "At a charge of +1, it has 3 N at 2.07 to 2.38 Å and 2 Ga at 2.29 to 2.52 Å, and one Ga atom has moved 1.1 Å away from it. At a charge of +2, with one unpaired electron and 46% of the atoms' spin on one N, it has 5 N at 2.07 to 2.48 Å and 1 Ga at 2.33 Å, and one Ga atom has moved 1.0 Å away from it.", "The following capture's numbers are only for information, and aren't settled, since the energy of one of its two charges isn't. At a charge of +2 the defect can capture an electron from the conduction-band bottom, which frees 2.77 eV. The atoms then move, by 2.8 amu^½ Å in mass-weighted distance, and give 0.46 eV to phonons, so the emission peaks at 2.31 eV. Of that relaxation, 0.15 eV is the correction for the cell's size, mostly for the ions' polarisation beyond it. The motion and its forces are only those within the cell. By the forces that set off that motion, the phonons' mean energy is 53 meV, and so the Huang–Rhys factor is 8.6. That makes the band 0.37 eV wide at half its height in the cold, and 0.42 eV at 300 K. The two states' parabolas cross 2.9 eV up, which is the classical barrier to capture without light. Any error in HSE06's gap passes into these energies.", "At a charge of +2 the last hole lies on the host, is repelled by the defect, and is bound by less than the valence-band top moves from r²SCAN to HSE06, so that charge isn't counted. Whether a charge more positive than +1 is stable isn't known, since that turns on an energy that this method can't give.", "These numbers aren't settled, and are only for information. With the Fermi level at the valence-band top, the formation energy came out at 6.34 eV at a charge of +3 and 4.78 eV at +2. Counted from the valence-band top, the runs put the level (+2/+1) at 0.43 eV.", "Each charge's spin was chosen at a k-point that splits degenerate levels, and in PBEsol unless another came close there, so a higher one may be the true one. Only its likeliest places were calculated, so a lower one may have been missed. Only the nearest neighbours are listed, so longer bonds may be left out. HSE06 often makes so wide a gap too narrow, by a few tenths of an eV or, in the widest, by over 2 eV, so levels may lie further from one edge or both than is given, and one just inside the true gap may be missed. The edges' error also passes into the formation energies of charged states, and of those with a shallow or localised carrier.", "The functionals r²SCAN, HSE06 and DD-RSH-CAM agree that this defect can turn positive (a donor level), and that it is stable at a charge of +1 and 0. A level counts here however deep it is, and needn't dope the crystal. Further charges may be stable in each. The one level that can be compared is (+1/0): r²SCAN, HSE06 and DD-RSH-CAM make it shallow by the same hydrogen-like model, and differ by under 1% of the gap. These results aren't independent: each hybrid starts from r²SCAN's structures and spins and tries no other charge, and r²SCAN takes HSE06's band edges.", "Across a series of dopants between the atoms in this crystal, r²SCAN, HSE06 and DD-RSH-CAM mostly agree on the trend of the levels that all three give as values. Among 7 dopants, 11 pairs of those levels have the same charges and lie at least 5% of the gap apart in some functional, and all three put 10 of these pairs in the same order. That leaves out any level that one of them doesn't settle, on which they may agree less. On whether a dopant can turn positive, negative, both or neither anywhere in the gap, they agree for 10 of the 10 whose stable charges all three give."]}, "run_times": {"this_property": ["Our DFT code, r²SCAN single point (4 atoms, 245 k-points): 5 s on 4 vCPUs (AMD EPYC).", "Our DFT code, HSE06 single point (4 atoms, 245 k-points): 9 s on 16 vCPUs (AMD EPYC).", "Our DFT code, r²SCAN single point with band energies (4 atoms, 486 k-points, bands at 4 k-points): 3 s on 4 vCPUs (AMD EPYC).", "Our DFT code, r²SCAN DFPT Γ-point phonons, permittivity and Born charges with their ground state (4 atoms, 486 k-points, further k-points of its own for the field's response): 17 s on 4 vCPUs (AMD EPYC).", "pydefect, finite-size charge corrections, 21 runs: 2 to 4 s each on 4 vCPUs, summing to 58 s.", "Its runs, timed or not, include those on the perfect crystal, and any on an element, but not those behind its hull of competing phases."]}}